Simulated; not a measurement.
{"formula": "Y2Ge2O7", "space_group": "Fd-3m", "property": "point defect", "of": {"defect": "F on O's site", "site": ["O", "48f", 0.4236, 0.125, 0.125]}, "method": {"name": "HSE06 supercell at one k-point, with the atoms held where r²SCAN left them after a search in PBEsol, and corrected for its size", "program": "VASP 6.6.1, with our DFT code for the band gap and the permittivities, and pydefect 0.10.1 for the correction", "known_error": "Twenty donors' levels were 0.13 eV from measured ones on average, but the eight deeper than 0.1 eV were 0.3 off and the worst 1.2."}, "notes": ["Only the nearest neighbours are listed, so longer bonds may be left out.", "The remaining notes are on the crystal's structure and ground state.", "The gap in r²SCAN is typically 20 to 30% too narrow, by our tests."], "caution": "Some of these results are doubtful; see the notes after them.", "values": {"host_band_gap_eV": 5.19, "stable_charges": [1, -1], "further_charges_may_be_stable": true, "transition_levels": [{"charges": "+1/-1", "above_valence_band_eV": 5.04, "below_conduction_band_eV": 0.15}]}, "structure": {"origin_choice": 2, "cell": {"a": 9.915}, "sites": [["Y", "16c", 0, 0, 0], ["Ge", "16d", 0.5, 0.5, 0.5], ["O", "8a", 0.125, 0.125, 0.125], ["O", "48f", 0.4236, 0.125, 0.125]], "relaxed_in": "r²SCAN", "starting_structure": "a calculated one from the Materials Project"}, "ground_state": {"method": "r²SCAN", "program": "our DFT code", "energy_above_hull_meV_per_atom": 0, "magnetic_order": "none"}, "notes_on_the_results": {"notes": ["Charges from +1 to −1 were calculated, in a supercell of 88 atoms whose images lie 9.9 Å apart. There, at one mean-value k-point, away from Γ, VASP relaxed eleven defect structures with PBEsol, and then, with r²SCAN, the best at each charge that the defect held. A relaxation stops, often at its first step in the second functional, once it is predicted to gain under 4 meV more in the first or 8 meV in the second, and that gain is counted. One that runs out of steps may have up to 50 meV left. The size correction (after Kumagai and Oba) uses a static permittivity of 16.7. Of two sites it is on the one that is lowest at a charge of +1, by 0.59 eV in PBEsol. Its other charges were started only there, and on another site its levels may differ.", "VASP then ran HSE06 on three of the defect's structures and on the perfect cell, with the atoms held. Those are the states that were stable in r²SCAN or might become so, and the hybrid hasn't tested any other charge. The valence-band top is the perfect cell's highest level, moved by r²SCAN's step from its k-point to the true top, and the gap of 5.2 eV is HSE06's by our DFT code.", "As the Fermi level rises through the gap, the defect's charge goes from +1 to −1. (+1/−1) lies 5.04 eV above the valence-band top and 0.15 eV below the conduction-band bottom. It takes more than one electron at once (negative U), and there the charge 0 lies 0.14 eV higher by a hydrogen-like estimate.", "Counting from the valence-band top, the study from r²SCAN's energies, in the same gap, has (+1/0) at 4.89 eV. That study's energy at a charge of 0 isn't plain r²SCAN's, whose self-interaction tends to spread a carrier. The trapped electron's energy is taken from its orbital, as calculated in the same structure without that carrier. Not all of that study's levels are settled.", "At a charge of +1, it has 2 Ge at 2.04 Å and 2 Y at 2.58 Å, where O had 2 Ge at 1.91 Å and 2 Y at 2.46 Å. At a charge of −1, it has 2 Ge at 2.05 to 2.40 Å, 2 Y at 2.27 Å and 2 O at 2.38 Å, where O had 2 Ge at 1.91 Å, 2 Y at 2.46 Å and 2 O at 2.57 Å, and lies 0.6 Å off the site.", "No starting structure put a second electron into the first one's distortion, so a state with two may lie lower than any here, which would deepen its level or add one.", "A charge of 0 came out stable in r²SCAN, and here its energy is only an estimate, so the level that skips it may be false.", "HSE06 often makes so wide a gap too narrow, by a few tenths of an eV or, in the widest, by over 2 eV, so levels may lie further from one edge or both than is given, and one just inside the true gap may be missed."]}, "run_times": {"this_property": ["Our DFT code, r²SCAN single point (22 atoms, 4×4×4 k-mesh): 6 s on 4 vCPUs (Intel Xeon 6975P-C).", "Our DFT code, HSE06 single point with band energies, 2 runs (22 atoms, 3×3×3 k-mesh, bands at 1 k-point): 18 to 24 s each on 16 vCPUs (AMD EPYC).", "Our DFT code, r²SCAN single point with band energies (22 atoms, 4×4×4 k-mesh, bands at 4 k-points): 7 s on 4 vCPUs (Intel Xeon 6975P-C).", "Our DFT code, r²SCAN DFPT Γ-point phonons, permittivity and Born charges with their ground state (22 atoms, 4×4×4 k-mesh, further k-points of its own for the field's response): 7.3 min on 4 vCPUs (AMD EPYC 7R43).", "pydefect, finite-size charge corrections, 15 runs: 2 to 4 s each on 4 vCPUs, summing to 47 s.", "Its runs, timed or not, include those on the perfect crystal, and the semilocal search for the defect's structures."]}}